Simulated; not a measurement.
{"formula": "Sc2CoZn", "space_group": "P4/mmm", "property": "electric field gradients and quadrupole couplings", "method": {"name": "r²SCAN", "program": "dft", "known_error": "In our tests on 74 crystals, none a known magnet or with a U, 83 quadrupole couplings lay typically 10% from the measured ones, but small ones can be far off, and in four salts with nearly degenerate d orbitals Fe's Mössbauer splittings were mostly 1.6 to 3 times too large."}, "notes": ["The gradients are for atoms at rest. Vzz is the tensor's principal value of largest size. A coupling is the size of eQVzz/h, for the isotope's tabulated quadrupole moment Q (Stone, IAEA, INDC(NDS)-0833, 2021).", "The gradients are those of the magnetic state, whose order, uneven filling of the orbitals or slight distortion can give a site a gradient or an asymmetry that the structure's symmetry forbids. Where it makes a site's atoms differ, the largest is given. An NQR line leaves out the hyperfine field of that order, which would split it.", "The remaining notes are on the crystal's structure and ground state.", "r²SCAN can give a metal moments that are too large, or that the real one lacks, and can choose the wrong order."], "caution": "Some of these results are doubtful; see the notes after them.", "structure": {"cell": {"a": 3.206, "c": 6.665}, "sites": [["Sc", "2g", 0, 0, 0.2292], ["Co", "1c", 0.5, 0.5, 0], ["Zn", "1d", 0.5, 0.5, 0.5]], "relaxed_in": "r²SCAN", "starting_structure": "a calculated one, made by putting other elements into a structure from the Materials Project or the Crystallography Open Database and relaxing it with the learned potential PET-OMat"}, "values": {"sites": {"Sc": {"Vzz_1e21_V_per_m2": 0.04, "asymmetry": 0.0, "Vzz_axis": "along c (towards a neighbouring Sc)", "isotope": "45Sc", "quadrupole_coupling_size_MHz": 0.222, "highest_NQR_line_MHz": 0.048}, "Co": {"Vzz_1e21_V_per_m2": 0.63, "asymmetry": 0.0, "isotope": "59Co", "quadrupole_coupling_size_MHz": 6.39, "highest_NQR_line_MHz": 1.37}, "Zn": {"Vzz_1e21_V_per_m2": -2.1, "asymmetry": 0.0, "isotope": "67Zn", "quadrupole_coupling_size_MHz": 6.19, "highest_NQR_line_MHz": 1.86}}}, "ground_state": {"method": "r²SCAN", "program": "dft", "energy_above_hull_meV_per_atom": 0, "magnetic_order": "antiferromagnetic"}, "notes_on_the_results": {"notes": ["At Sc, a coarser mesh of k-points changes the gradient by 13%.", "At Co and Zn, a coarser mesh of k-points may change the gradient by up to a quarter, or by 0.04 × 10²¹ V/m² where it is small."]}, "run_times": {"this_property": ["r²SCAN single point with electric field gradients, 2 runs (8 atoms, spin-polarised): 30 s (1,350 k-points) and 41 s (2,888 k-points) on 16 vCPUs (AMD EPYC)."]}}